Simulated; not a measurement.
{"formula": "Sr2In3Ga5", "space_group": "P-4m2", "property": "Bader charges", "method": {"name": "r²SCAN, with Bader's analysis of the density", "program": "our DFT code", "known_error": "In our tests on over 100 crystals, our DFT code's and VASP's mean charges of an element differed by 0.01 e in the median, and by about 0.3 e at most, in perchlorates, where our DFT code's match a calculation with all the electrons."}, "notes": ["Sites are numbered by element in the order of the structure's list, and are given only where an element's atoms differ by 0.05 e or more.", "A Bader charge is not an oxidation state: in a salt it's usually smaller, and in an alloy it also counts how the atoms share the space.", "Our own script averages the atoms' charges, and gives any maximum of the density on a bond between two like atoms of a non-metal or metalloid to those atoms.", "Electrons between the atoms, as in an electride, count as an atom's unless the density has a maximum there."], "values": {"mean_charges_e": {"Sr": 1.4, "In": -0.32, "Ga": -0.37}, "charges_of_unlike_sites_e": {"In1": -0.17, "In2": -0.39, "Ga1": -0.33, "Ga2": -0.31, "Ga3": -0.31, "Ga4": -0.44}, "mean_basin_volumes_Å3": {"Sr": 20.8, "In": 28.3, "Ga": 23.0}}, "structure": {"cell": {"a": 4.633, "c": 11.249}, "sites": [["Sr", "2g", 0, 0.5, 0.2729], ["In", "1a", 0, 0, 0], ["In", "2g", 0, 0.5, 0.8508], ["Ga", "1b", 0.5, 0.5, 0], ["Ga", "1c", 0.5, 0.5, 0.5], ["Ga", "1d", 0, 0, 0.5], ["Ga", "2g", 0, 0.5, 0.6141]], "relaxed_in": "r²SCAN", "starting_structure": "a calculated one from the Alexandria database"}, "ground_state": {"method": "r²SCAN", "program": "our DFT code", "energy_above_hull_meV_per_atom": 38, "magnetic_order": "none"}, "run_times": {"this_property": ["Our DFT code, r²SCAN single point with Bader charges (10 atoms, 384 k-points): 65 s on 4 vCPUs (AMD EPYC)."]}}